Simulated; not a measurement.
{"material": "amorphous Si₃₉Mg₃₇Sr₂₄ oxynitride with 21% N", "family": "silicate, aluminate and oxynitride glasses", "design": {"Al": 0, "Mg": 37, "Sr": 24, "La": 0, "Y": 0, "Sc": 0, "Ta": 0, "Ti": 0, "nitrogen": 21}, "nominal_atomic_percent": {"Si": 17.27, "Mg": 16.39, "Sr": 10.63, "O": 44.01, "N": 11.7}, "method": "A learned potential (a NEP fitted to r²SCAN) cooled 16 melts of about 399 atoms from 3801 K at 7 K/ps in LAMMPS. Anions were kept from pairing in the melts, and any percentage of N in the name is of the anions. The densities and neighbours are the potential's, at 300 K, over the 16 that stayed amorphous. The mean coordination counts the anions around a cation, which lie within 2.7 Å of Mg, 2.1 Å of Si and 3.3 Å of Sr, or 0.1 Å more for nitrogen. The neighbours are counted in the same way. The rest are means over small cells, which the potential quenched faster. r²SCAN in the DFT code relaxed the atoms without spin, in a cell whose volume the potential had set, and HSE06 was run on the result. A gap lies between a cell's highest filled and lowest empty levels at Γ, so tail and defect states count. The formation energy is from the elements' crystals and O₂ and N₂ molecules, with no correction. The quench is many orders of magnitude faster than any real melt's, and the glass has no hydrogen or pores, so a deposited film may be denser or lighter. This composition may crystallise, unmix or lose nitrogen when it is really melted.", "check_against_measurements": {"summary": "This method's density was compared with 56 measurements on bulk silicate, aluminate and oxynitride glasses, of which 23 were new after the potential's last refit. It was 4% low on average and 11% low at worst, in the only glass with Ta, and a change between two glasses was off by 3.7% (root mean square). Only one glass had Ti, and every one with nitrogen also had Mg, Sr, Sc, Y or La. The number density is the same quantity over the known mean mass, so it has the same errors. No deposited film was compared, and nor was any gap, formation energy or coordination number.", "properties": {"density": {"bar": "met", "least_change_taken_as_resolved": "8%"}, "number density": {"bar": "met", "least_change_taken_as_resolved": "8%"}}}, "density_g_per_cm3": {"mean": 3.33, "standard_error": 0.008}, "atoms_per_nm3": {"mean": 74.751, "standard_error": 0.174}, "mean_coordination": {"mean": 4.976, "standard_error": 0.015}, "formation_energy_ev_per_atom": {"mean": -2.609, "standard_error": 0.017}, "r2scan_gap_ev": {"mean": 3.017, "standard_error": 0.095}, "hse06_gap_ev": {"mean": 3.871, "standard_error": 0.094}, "each_glass_density_g_per_cm3": [3.325, 3.285, 3.305, 3.278, 3.307, 3.351, 3.342, 3.301, 3.318, 3.362, 3.375, 3.353, 3.392, 3.344, 3.335, 3.304], "neighbours": {"Mg": {"O": {"number": 3.767, "distance_angstrom": 2.068}, "N": {"number": 0.876, "distance_angstrom": 2.178}}, "Si": {"O": {"number": 2.699, "distance_angstrom": 1.655}, "N": {"number": 1.301, "distance_angstrom": 1.716}}, "Sr": {"O": {"number": 5.797, "distance_angstrom": 2.677}, "N": {"number": 1.278, "distance_angstrom": 2.839}}}, "small_cells": {"asked": 6, "relaxed": 6, "with_hse06": 6, "whose_relaxation_ended_early": 0, "with_crystalline_order": 0}, "run_times": ["a learned potential's quench at 7 K/ps in LAMMPS, 4 melts to a run, 4 runs (395 to 404 atoms): 3,523 to 4,162 s each on 4 vCPUs (AMD EPYC).", "a learned potential's quench of 6 small cells in LAMMPS (81 atoms): 258 s on 4 vCPUs (AMD EPYC).", "r²SCAN relaxation, 6 runs (77 to 83 atoms): 19 to 67 s each on 16 vCPUs (AMD EPYC, Intel Xeon).", "r²SCAN single point, 6 runs (77 to 83 atoms): 6 to 13 s each on 16 vCPUs (AMD EPYC, Intel Xeon).", "HSE06 single point, 6 runs (77 to 83 atoms): 12 to 24 s each on 16 vCPUs (AMD EPYC)."]}